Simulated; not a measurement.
{"formula": "Mn4Pd3Au8", "space_group": "P4/mmm", "property": "Bader charges", "method": {"name": "r²SCAN, with Bader's analysis of the density", "program": "our DFT code", "known_error": "In our tests on over 100 crystals, our DFT code's and VASP's mean charges of an element differed by 0.01 e in the median, and by about 0.3 e at most, in perchlorates, where our DFT code's match a calculation with all the electrons."}, "notes": ["A Bader charge is not an oxidation state: in a salt it's usually smaller, and in an alloy it also counts how the atoms share the space.", "Our own script averages the atoms' charges, and gives any maximum of the density on a bond between two like atoms of a non-metal or metalloid to those atoms.", "Electrons between the atoms, as in an electride, count as an atom's unless the density has a maximum there.", "The values leave out spin–orbit coupling.", "The remaining notes are on the crystal's structure and ground state.", "r²SCAN can give a metal moments that are too large, or that the real one lacks, and can choose the wrong order."], "caution": "The crystal's structure or ground state is in some doubt; see the notes after the results.", "values": {"mean_charges_e": {"Mn": 1.05, "Pd": -0.25, "Au": -0.43}, "mean_basin_volumes_Å3": {"Mn": 11.5, "Pd": 16.4, "Au": 19.9}}, "structure": {"cell": {"a": 5.589, "c": 8.127}, "sites": [["Mn", "1a", 0, 0, 0], ["Mn", "1c", 0.5, 0.5, 0], ["Mn", "2e", 0, 0.5, 0.5], ["Pd", "1b", 0, 0, 0.5], ["Pd", "2f", 0, 0.5, 0], ["Au", "8r", 0.2525, 0.2525, 0.2542]], "relaxed_in": "r²SCAN", "starting_structure": "a calculated one from the Alexandria database"}, "ground_state": {"method": "r²SCAN", "program": "our DFT code", "energy_above_hull_meV_per_atom": 52, "magnetic_order": "ferromagnetic", "kind_of_order_is_decided_in_this_method": false}, "notes_on_the_results": {"notes": ["The remaining notes are on the crystal's structure and ground state.", "The crystal's relaxation moved far from the starting structure.", "The crystal's relaxation began in space group Pm-3m with 15 atoms in the primitive cell, and didn't keep that symmetry.", "The magnetic order is undecided, since an order that lay near or below parallel spins in rougher runs has no final run on this structure."]}, "run_times": {"this_property": ["Our DFT code, r²SCAN single point with Bader charges (15 atoms, 360 k-points, spin-polarised): 1.8 min on 16 vCPUs (Intel Xeon)."]}}